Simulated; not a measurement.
{"formula": "K2NaCrH6", "space_group": "Fm-3m", "property": "magnetocrystalline anisotropy and orbital moments", "method": {"name": "r²SCAN with spin–orbit coupling, in the projected form, by second variation", "program": "dft", "known_error": "On insulators with first-row d³ or high-spin d⁵ ions in our tests, it missed the measured anisotropy by up to 0.35 meV per magnetic atom. On eight of those in the DFT code, second variation missed by up to 0.13 meV, which was half of that crystal's measured value, and gave the wrong sign for one with a tiny anisotropy. r²SCAN has no unique form for spins that can tilt. On 60 random magnets with small cells, in the DFT code but with older PAW data and coarser k-meshes, the spin–orbit part in its multicollinear form, which we trust less, differed from the projected form's by a median of 21%, and had the other sign for 6. In the projected form, second variation came within 10% of self-consistent runs for 56 of the 58 of those that had both."}, "notes": ["The anisotropy is for 0 K, and includes the dipolar energy. We haven't tested the orbital moments against measurements.", "The remaining notes are on the crystal's structure and ground state.", "r²SCAN can choose the wrong magnetic order, or give one to a crystal that really has none."], "caution": "Some of these results are doubtful; see the notes after them.", "values": {"anisotropy_constant_MJ_per_m3": -0.012, "anisotropy_energy_meV_per_magnetic_atom": -0.01, "easy_plane_at_right_angles_to": "c", "direction_is_clear_of_the_known_error": false, "orbital_moments_μB": {"spins along c": {"Cr": -0.015}, "spins along a": {"Cr": -0.015}}}, "structure": {"cell": {"a": 8.108}, "sites": [["K", "8c", 0.25, 0.25, 0.25], ["Na", "4a", 0, 0, 0], ["Cr", "4b", 0.5, 0.5, 0.5], ["H", "24e", 0.2842, 0, 0]], "relaxed_in": "r²SCAN", "starting_structure": "a calculated one from the Alexandria database"}, "ground_state": {"method": "r²SCAN", "program": "dft", "energy_above_hull_meV_per_atom": 0, "magnetic_order": "antiferromagnetic"}, "notes_on_the_results": {"notes": ["In the calculated order, spins are opposed in 2/3 of the Cr–Cr pairs at 5.73 Å and in none at 8.11 Å. The real crystal's pattern can be another.", "Spin–orbit coupling is added to the collinear state by second variation. In r²SCAN the spin moments within atomic spheres are Cr ±2.16 μB. Without spin–orbit coupling, and on a rough k-mesh, the gap is about 3.2 eV.", "The spins come out lying in the plane at right angles to c. Along c they cost 0.0102 meV per magnetic atom more, so K = −0.0123 MJ/m³. K is less than semilocal functionals usually miss by in an insulator, so which direction is easier isn't settled. The order has less symmetry than the crystal, and this is for the domain whose spins are reversed by the shortest step along [011] and kept by that along [110].", "In meV per magnetic atom, the energy along a less that along c is made of +0.0011 from spin–orbit coupling in second variation and −0.0113 from the dipolar fields between the atoms (without a sample's shape). Half the change in each element's spin–orbit energy is K +0.0001, Na +0.0000, Cr +0.0010, H +0.0000. That splits what two elements cause together equally between them, and would add up to the first part if second order were exact.", "Orbital moments are means over a site's atoms, projected on orthogonalised (Löwdin) atomic orbitals, in second variation, and positive where parallel to the atom's spin.", "The dipolar part is summed over the spin density of the run without spin–orbit coupling. It leaves out each atom's field on itself, taking an atom to be all the points that lie nearest to it.", "In its projected form, r²SCAN sees the spin density only along the direction that is being tested, so a tilt of the spins away from that direction has no exchange field.", "The finest k-mesh has 256 points, with a smearing of 0.05 eV. The directions are compared by their free energies at that smearing. The PAW data and the cutoff, of 561 eV, are the defaults of the DFT code.", "The remaining notes are on the crystal's structure and ground state.", "Without a U, the gap in r²SCAN of a compound with moments on an open d shell can be several times too narrow."]}, "run_times": {"this_property": ["r²SCAN single point (20 atoms, 32 k-points, spin-polarised): 17 s on 4 vCPUs (Intel Xeon).", "NumPy and SciPy, dipolar sum over the spin density: 16 s on 4 vCPUs (Intel Xeon).", "r²SCAN single point with force-theorem magnetic anisotropy, continued from the converged state, 2 runs (20 atoms, 32 k-points, spin-polarised): 68 s and 1.9 min (256-point k-mesh for the non-self-consistent bands) on 4 vCPUs (Intel Xeon).", "Together these used 14 vCPU-minutes."]}}